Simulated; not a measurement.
{"formula": "TlUS3", "space_group": "Pm-3m", "property": "magnetic ground state among collinear orders", "method": {"name": "r²SCAN+rVV10", "program": "dft", "known_error": "On compounds of Ce, Yb and the actinides in our tests, it told rightly whether a magnet has a net moment or is an antiferromagnet in 29 of 41, and gave moments to 30 of 43 that have no magnetic order. Its competing phases and elements may have used any of our builds. Put on one zero, their energies agreed within 0.13 meV per atom in nine of ten, but about one magnetic run in fifty ended in another state."}, "notes": ["The moments are spins alone, and a site's is that within a sphere whose radius is about 0.4 of its atom's shortest bond.", "A partly filled 5f shell has several states in r²SCAN, and a calculation can end in one that is up to 0.1 eV per atom above the lowest, with another gap and another ranking of the magnetic orders.", "The moments on uranium are the spins alone, without the orbital moment, which opposes the spin and is usually as large or larger. The real moments on uranium, and their order, may be quite different, or they may vanish."], "caution": "Some of these results are doubtful; see the notes after them.", "values": {"magnetic_order": "antiferromagnetic", "kind_of_order_is_decided_in_this_method": true, "net_moment_μB_per_formula_unit": 0.0, "site_moments_μB": {"U": [1.19, -1.19]}}, "structure": {"cell": {"a": 5.164}, "sites": [["Tl", "1a", 0, 0, 0], ["U", "1b", 0.5, 0.5, 0.5], ["S", "3c", 0, 0.5, 0.5]], "relaxed_in": "r²SCAN+rVV10", "starting_structure": "a calculated one, made by putting other elements into a structure from the Materials Project or the Crystallography Open Database and relaxing it with the learned potential PET-OMat"}, "ground_state": {"method": "r²SCAN+rVV10", "program": "dft", "energy_above_hull_meV_per_atom": 56}, "notes_on_the_results": {"notes": ["By their coarse meshes of k-points, the list's energies can be several meV off.", "Spins are opposed in all of the U–U pairs at 5.16 Å and in none at 7.30 Å. The spins form alternating (111) layers, 3.0 Å apart. The pairs that S bridges at over 140° are U–S–U at 5.16 Å (180°), all opposed.", "This is the lowest state found from nine collinear starts. The list's distances and energies, per U, are from rougher runs with fewer k-points, on the structure relaxed from parallel spins. With the two compared states relaxed and with the full k-points, this state lies 291 meV per U below parallel spins. The list leaves out the state without moments, which lies at +344. In the list, the states at −14.0, 0 and +0.6 are metals.", "Parallel spins stay a metal, where this order has a gap. They may have missed a filling of the orbitals that would give them one too, so the difference between the two may not be a coupling of the spins.", "r²SCAN puts the filled 5f levels of uranium too high and the empty ones too low, so the real gap may be much wider than r²SCAN's. The ground state leaves out spin–orbit coupling, which may narrow its gap.", "Its bands and formation energy have no values with spin–orbit coupling, since the further runs for that didn't find the crystal's gap again, even without the coupling.", "The sizes of their spin moments in μB with the coupling, and in brackets without it, are: U 1.09 (1.08)."]}}